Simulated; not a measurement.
{"formula": "SrFeRhP2", "space_group": "I-4m2", "property": "plasma frequency and Fermi velocity", "method": {"name": "r²SCAN", "program": "The DFT code and BoltzTraP2 26.3.1", "known_error": "In our tests on 28 metals, its plasma frequencies missed the measured ones by 13% in the median and were mostly too high, most of all in the magnets Fe and FeSn, at 1.7 and 2.6 times the measured."}, "notes": ["BoltzTraP2 interpolated the bands from 207 irreducible k-points. The sums over the Fermi surface are at 300 K, without spin–orbit coupling, averaged over magnetic domains. The plasma frequency is Drude's, unscreened. All electrons are taken to have one mean free path λ, which isn't calculated. Correlations that make electrons heavier are left out.", "These are the figures of the magnetic order that is given, and can change much with that order.", "The remaining notes are on the crystal's structure and ground state.", "r²SCAN puts the magnetic metals Cr, Fe and Co too low in energy beside many of their compounds, so one that has been made can seem unstable, most of all where that element is among its competing phases.", "r²SCAN can give a metal moments that are too large, or that the real one lacks, and can choose the wrong order."], "values": {"plasma_frequency_eV": 2.27, "rms_fermi_velocity_1e5_m_per_s": 2.03, "resistivity_times_mean_free_path_1e-16_ohm_m2": 21.7, "lowest_plasma_frequency_eV": 1.49, "highest_plasma_frequency_eV": 2.57, "resistivity_times_mean_free_path_along_best_axis_1e-16_ohm_m2": 17.1, "resistivity_times_mean_free_path_along_worst_axis_1e-16_ohm_m2": 46.3}, "structure": {"cell": {"a": 3.975, "c": 11.474}, "sites": [["Sr", "2a", 0, 0, 0], ["Fe", "2c", 0, 0.5, 0.25], ["Rh", "2d", 0, 0.5, 0.75], ["P", "4e", 0, 0, 0.3514]], "relaxed_in": "r²SCAN", "starting_structure": "a calculated one from the Open Quantum Materials Database"}, "ground_state": {"method": "r²SCAN", "program": "dft", "energy_above_hull_meV_per_atom": 45, "magnetic_order": "antiferromagnetic"}, "notes_on_the_results": {"notes": ["The plasma frequency is 2.57 eV in the ab plane and 1.49 along c, with a root mean square of 2.27. On their own k-mesh, these sums have 0.86 states per eV and atom at the Fermi level.", "The resistivity times λ is 17.1 × 10⁻¹⁶ Ω m² in the ab plane and 46.3 along c, with a harmonic mean of 21.7."]}, "run_times": {"this_property": ["r²SCAN single point with band energies, 3 runs (10 atoms, 560 k-points, spin-polarised): from 25 s (bands at 83 k-points) to 56 s (bands at 320 k-points) on 16 vCPUs (AMD EPYC), summing to 2.0 min.", "BoltzTraP2, band interpolation and Boltzmann transport, 2 runs (10 atoms, 10 bands): 3 s (83 irreducible k-points) and 3 s (207 irreducible k-points) on 4 vCPUs (Intel Xeon).", "Together these used 32 vCPU-minutes."]}}